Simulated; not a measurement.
{"material": "MgB₂ on Si(110)", "family": "metallic compounds on silicon and germanium", "design": {"semiconductor": "Si", "face": "(110)", "contact": "MgB2"}, "name": "MgB₂ on Si(110)", "semiconductor": "Si", "semiconductor_face": "(110)", "contact": "MgB2", "contact_structure": "relaxed from COD 1000026", "contact_space_group": "P6/mmm", "spin": "none, so any magnetic order is left out", "terminating_element": null, "segregated_element": null, "method": "Periodic cells of alternating semiconductor and contact, each with two interfaces and its own orientation of the contact, which takes the strain. The learned potential PET-MAD chose each cell's endings and arrangement. Our DFT code then relaxed all but the semiconductor's middle in r²SCAN (PAW, 480 eV). A barrier joins r²SCAN's Fermi level to the bulk's HSE06 band edges through the electrostatic potential in that middle, with spin–orbit coupling in the valence edge. It and the interface energy are means of the cell's two interfaces. The interface energy is against the bulk semiconductor and the strained contact, whose strain energy is the learned potential's, at the chemical potentials given, and against the pure element for any added atoms. A relaxation has settled once its forces are under 0.12 eV/Å and the next step promises under 0.03 eV, or once they are under 0.35 eV/Å and two steps have gained under 0.03 eV.", "check_against_measurements": {"summary": "This method failed its comparison with measurements on such contacts. Against published barriers of 12 compound contacts on Si and Ge, half of them sputtered nitrides and most with one reading, it was 0.30 eV off (root mean square). The difference between two contacts was 0.36 eV off, which is worse than the 0.26 eV of predicting none, and had the right sign in only 7 of 18 pairs that differ by 0.2 eV or more. Three of the nitrides, including the worst miss, had an amorphous layer at the interface, which the calculation lacks, but it fails without them too. SiGe and interface energies are unchecked. So these values are this method's, and aren't known to be a real contact's.", "properties": {}}, "notes": ["with one cell, the barrier is that of the arrangement found, and another search could give a different one", "every interface is clean and at 0 K; the search lets the outer 3 to 4 Å of each crystal mix, which for a reactive metal can take up most or all of the contact, as that may be only 11 Å thick", "the search is short and can miss the lowest arrangement, and the barriers have no image lowering or band bending", "the k-mesh is shifted to leave out the zone's centre, so states at a band's very edge aren't sampled; a negative barrier means that the Fermi level lies in the band, and its size is rough", "VASP supplied the band edges' small steps from the k-mesh to the true extrema, and the spin–orbit shift"], "electron_barrier_eV": 0.67, "hole_barrier_eV": 0.45, "hse06_band_gap_eV": 1.12, "interface_energy_J_per_m2": 0.75, "values_are": "means over the cells", "cells_without_a_result": 0, "barrier_standard_error_eV": 0.14, "barrier_standard_error_is": "from the 0.14 eV by which such a contact's cells usually scatter", "chemical_potentials_against_the_elements_eV": {"Si": 0.0, "Mg": -0.27, "B": -0.14}, "cells": [{"contact_face": "(0001)", "contact_strains_percent": [2.3, 0.3], "area_angstrom2": 83.7, "formula": "B80Mg50Si104", "electron_barrier_eV": 0.67, "hole_barrier_eV": 0.45, "interface_energy_J_per_m2": 0.75, "k_mesh": [6, 2, 1], "largest_force_eV_per_angstrom": 0.075, "relaxation_settled": true, "thickest_mixed_layer_angstrom": 0.0, "contact_atoms": 130, "contact_atoms_over_3.6_angstrom_from_the_semiconductors": 110, "structure_from_the_learned_potential": {"lattice_angstrom": [[0.0, 5.44, 0.0], [-15.386, 0.0, 0.0], [-1.937, -2.58, 41.256]], "species": ["B", "B", "B", "B", "B", "B", "B", "B", "B", "B", "B", "B", "B", "B", "B", "B", "B", "B", "B", "B", "Mg", "Mg", "Mg", "Mg", "Mg", "Mg", "Mg", "Mg", "Mg", "Mg", "Si", "Si", "Si", "Si", "Si", "Si", "Si", "Si", "Si", "Si", "Si", "Si", "Si", "Si", "Si", "Si", "Si", "Si", "Si", "Si", "Si", "Si", "Si", "Si", "Si", "Si", "Si", "Si", "Si", "Si", "Si", "Si", "Si", "Si", "Si", "Si", "Si", "Si", "Si", "Si", "Si", "Si", "Si", "Si", "Si", "Si", "Si", "Si", "Si", "Si", "Si", "Si", "Si", "Si", "Si", "Si", "Si", "Si", "Si", "Si", "Si", "Si", "Si", "Si", "Si", "Si", "Si", "Si", "Si", "Si", "Si", "Si", "Si", "Si", "Si", "Si", "Si", "Si", "Si", "Si", "Si", "Si", "Si", "Si", "Si", "Si", "Si", "Si", "Si", "Si", "Si", "Si", "Si", "Si", "Si", "Si", "Si", "Si", "Si", "Si", "Si", "Si", "Si", "Si", "Mg", "Mg", "Mg", "Mg", "Mg", "Mg", "Mg", "Mg", "Mg", "Mg", "B", "B", "B", "B", "B", "B", "B", "B", "B", "B", "B", "B", "B", "B", "B", "B", "B", "B", "B", "B", "Mg", "Mg", "Mg", "Mg", "Mg", "Mg", "Mg", "Mg", "Mg", "Mg", "B", "B", "B", "B", "B", "B", "B", "B", "B", "B", "B", "B", "B", "B", "B", "B", "B", "B", "B", "B", "Mg", "Mg", "Mg", "Mg", "Mg", "Mg", "Mg", "Mg", "Mg", "Mg", "B", "B", "B", "B", "B", "B", "B", "B", "B", "B", "B", "B", "B", "B", "B", "B", "B", "B", "B", "B", "Mg", "Mg", "Mg", "Mg", "Mg", "Mg", "Mg", "Mg", "Mg", "Mg"], "cartesian_positions_angstrom": [[-8.079, 4.263, -15.479], [-11.155, 4.263, -15.481], [-1.925, 2.402, -15.463], [-5.002, 2.407, -15.46], [-14.233, 2.407, -15.458], [-11.15, 2.419, -15.447], [-8.085, 2.419, -15.447], [-4.994, 4.252, -15.438], [-14.24, 4.252, -15.439], [-9.616, 1.519, -15.446], [-1.925, 4.243, -15.421], [-3.46, 5.15, -15.424], [-0.39, 5.15, -15.423], [-12.692, 1.506, -15.428], [-6.541, 1.506, -15.425], [-6.539, 5.167, -15.422], [-9.618, 5.171, -15.426], [-12.697, 5.167, -15.423], [-3.46, 1.495, -15.411], [-0.388, 1.495, -15.411], [-6.551, 3.346, -13.955], [-12.682, 3.345, -13.955], [-0.381, 3.286, -13.908], [-9.617, 3.39, -13.921], [-3.468, 3.285, -13.905], [-11.134, 0.624, -13.683], [-8.103, 0.628, -13.677], [-4.996, 0.621, -13.657], [-14.237, 0.62, -13.66], [-1.924, 0.598, -13.645], [-1.915, 2.767, -11.628], [-11.489, 4.07, -11.628], [-7.72, 4.072, -11.624], [-5.689, 2.685, -11.582], [-13.521, 2.68, -11.581], [-15.355, 4.243, -11.55], [-3.852, 4.247, -11.548], [-9.603, 2.55, -11.533], [-11.543, 5.397, -9.665], [-7.672, 5.4, -9.663], [-1.915, 1.442, -9.655], [-5.773, 1.372, -9.635], [-13.441, 1.369, -9.634], [-0.006, 0.063, -9.598], [-3.825, 0.065, -9.595], [-9.608, 1.292, -9.592], [-13.459, 2.728, -7.703], [-5.762, 2.729, -7.702], [-9.61, 2.708, -7.7], [-11.533, 4.075, -7.71], [-7.685, 4.076, -7.709], [-1.916, 2.753, -7.697], [-3.84, 4.105, -7.694], [-15.378, 4.106, -7.694], [-13.456, 1.367, -5.777], [-9.612, 1.36, -5.77], [-5.768, 1.367, -5.777], [-1.92, 1.37, -5.781], [-11.536, -0.002, -5.778], [-7.69, -0.002, -5.778], [-3.845, 0.01, -5.763], [0.005, 0.011, -5.763], [-11.539, 4.08, -3.846], [-7.693, 4.08, -3.846], [-3.846, 4.08, -3.846], [0.0, 4.08, -3.846], [-9.616, 2.72, -3.846], [-5.77, 2.72, -3.846], [-1.923, 2.72, -3.846], [-13.462, 2.72, -3.846], [-9.616, 1.36, -1.923], [-5.77, 1.36, -1.923], [-1.923, 1.36, -1.923], [-13.462, 1.36, -1.923], [-7.693, 0.0, -1.923], [-3.846, 0.0, -1.923], [0.0, 0.0, -1.923], [-11.539, 0.0, -1.923], [-7.693, 4.08, 0.0], [-3.846, 4.08, 0.0], [0.0, 4.08, 0.0], [-11.539, 4.08, 0.0], [-5.77, 2.72, 0.0], [-1.923, 2.72, 0.0], [-13.462, 2.72, 0.0], [-9.616, 2.72, 0.0], [-5.77, 1.36, 1.923], [-1.923, 1.36, 1.923], [-13.462, 1.36, 1.923], [-9.616, 1.36, 1.923], [-3.846, 0.0, 1.923], [0.0, 0.0, 1.923], [-11.539, 0.0, 1.923], [-7.693, 0.0, 1.923], [-3.846, 4.08, 3.846], [0.0, 4.08, 3.846], [-11.539, 4.08, 3.846], [-7.693, 4.08, 3.846], [-1.923, 2.72, 3.846], [-13.462, 2.72, 3.846], [-9.616, 2.72, 3.846], [-5.77, 2.72, 3.846], [-1.927, 1.364, 5.779], [-13.467, 1.352, 5.764], [-9.616, 1.352, 5.765], [-5.772, 1.365, 5.78], [-0.007, -0.004, 5.775], [-11.542, -0.008, 5.779], [-7.693, -0.004, 5.774], [-3.85, 0.003, 5.768], [-11.546, 4.05, 7.695], [-15.39, 4.076, 7.701], [-3.852, 4.096, 7.698], [-7.701, 4.077, 7.701], [-9.622, 2.699, 7.692], [-13.471, 2.698, 7.692], [-5.778, 2.731, 7.706], [-1.929, 2.729, 7.707], [-3.858, 0.07, 9.591], [-13.458, 1.296, 9.591], [-9.64, 1.299, 9.592], [-7.691, 5.433, 9.633], [-0.022, 5.429, 9.636], [-11.549, 5.359, 9.652], [-1.92, 1.402, 9.659], [-5.793, 1.405, 9.659], [-3.858, 4.248, 11.528], [-9.613, 2.556, 11.546], [-13.489, 2.551, 11.545], [-7.777, 4.115, 11.576], [-15.327, 4.108, 11.58], [-1.975, 2.727, 11.622], [-5.745, 2.731, 11.622], [-11.554, 4.029, 11.623], [-11.56, 0.781, 13.639], [-14.629, 0.756, 13.651], [-8.488, 0.756, 13.652], [-2.349, 0.751, 13.679], [-5.382, 0.753, 13.68], [-13.103, 3.53, 13.9], [-10.017, 3.53, 13.9], [-3.866, 3.426, 13.918], [-6.933, 3.473, 13.949], [-0.8, 3.472, 13.952], [-10.023, 5.324, 15.404], [-13.095, 5.324, 15.404], [-6.945, 1.652, 15.415], [-0.784, 1.652, 15.416], [-3.864, 1.647, 15.422], [-6.942, 5.314, 15.42], [-0.789, 5.314, 15.42], [-10.023, 1.668, 15.414], [-13.092, 1.668, 15.415], [-11.559, 2.574, 15.415], [-3.865, 5.301, 15.439], [-5.398, 4.4, 15.439], [-8.489, 2.566, 15.431], [-2.332, 4.4, 15.439], [-14.629, 2.565, 15.431], [-8.482, 4.412, 15.451], [-14.634, 4.412, 15.451], [-11.558, 4.417, 15.455], [-5.404, 2.556, 15.472], [-2.327, 2.556, 15.472], [-14.635, 0.77, 17.182], [-13.097, 3.49, 17.178], [-2.326, 0.76, 17.193], [-0.788, 3.484, 17.187], [-5.406, 0.76, 17.192], [-3.866, 3.481, 17.193], [-8.483, 0.77, 17.182], [-6.945, 3.484, 17.186], [-11.559, 0.776, 17.178], [-10.022, 3.49, 17.178], [-13.095, 1.672, 18.887], [-11.557, 4.394, 18.887], [-0.786, 1.671, 18.896], [-14.633, 4.393, 18.89], [-3.865, 1.67, 18.902], [-2.325, 4.391, 18.899], [-6.943, 1.671, 18.896], [-5.404, 4.391, 18.899], [-10.02, 1.672, 18.887], [-8.482, 4.393, 18.89], [-13.097, 5.297, 18.89], [-11.558, 2.577, 18.89], [-0.788, 5.296, 18.894], [-14.636, 2.576, 18.892], [-3.866, 5.295, 18.898], [-2.327, 2.574, 18.898], [-6.943, 5.296, 18.894], [-5.404, 2.574, 18.898], [-10.02, 5.297, 18.891], [-8.481, 2.576, 18.892], [-14.636, 0.763, 20.627], [-13.097, 3.484, 20.626], [-2.326, 0.761, 20.633], [-0.788, 3.482, 20.632], [-5.404, 0.761, 20.633], [-3.865, 3.481, 20.636], [-8.48, 0.763, 20.627], [-6.942, 3.482, 20.632], [-11.558, 0.764, 20.624], [-10.019, 3.484, 20.626], [-13.094, 1.669, 22.351], [-11.556, 4.388, 22.352], [-0.786, 1.667, 22.358], [-14.633, 4.387, 22.355], [-3.863, 1.666, 22.361], [-2.324, 4.386, 22.359], [-6.94, 1.667, 22.359], [-5.401, 4.386, 22.359], [-10.017, 1.669, 22.352], [-8.478, 4.387, 22.356], [-13.096, 5.292, 22.351], [-11.557, 2.573, 22.347], [-0.788, 5.29, 22.36], [-14.636, 2.572, 22.354], [-3.864, 5.289, 22.363], [-2.326, 2.571, 22.362], [-6.939, 5.29, 22.36], [-5.402, 2.571, 22.362], [-10.017, 5.292, 22.352], [-8.478, 2.572, 22.354], [-14.635, 0.76, 24.07], [-13.096, 3.484, 24.064], [-2.326, 0.754, 24.079], [-0.788, 3.474, 24.074], [-5.401, 0.754, 24.079], [-3.863, 3.468, 24.078], [-8.478, 0.76, 24.071], [-6.939, 3.474, 24.074], [-11.556, 0.764, 24.063], [-10.017, 3.484, 24.064]]}, "structure_relaxed_in_r2scan": {"lattice_angstrom": [[0.0, 5.44, 0.0], [-15.386, 0.0, 0.0], [-1.941, -2.573, 41.403]], "species": ["B", "B", "B", "B", "B", "B", "B", "B", "B", "B", "B", "B", "B", "B", "B", "B", "B", "B", "B", "B", "Mg", "Mg", "Mg", "Mg", "Mg", "Mg", "Mg", "Mg", "Mg", "Mg", "Si", "Si", "Si", "Si", "Si", "Si", "Si", "Si", "Si", "Si", "Si", "Si", "Si", "Si", "Si", "Si", "Si", "Si", "Si", "Si", "Si", "Si", "Si", "Si", "Si", "Si", "Si", "Si", "Si", "Si", "Si", "Si", "Si", "Si", "Si", "Si", "Si", "Si", "Si", "Si", "Si", "Si", "Si", "Si", "Si", "Si", "Si", "Si", "Si", "Si", "Si", "Si", "Si", "Si", "Si", "Si", "Si", "Si", "Si", "Si", "Si", "Si", "Si", "Si", "Si", "Si", "Si", "Si", "Si", "Si", "Si", "Si", "Si", "Si", "Si", "Si", "Si", "Si", "Si", "Si", "Si", "Si", "Si", "Si", "Si", "Si", "Si", "Si", "Si", "Si", "Si", "Si", "Si", "Si", "Si", "Si", "Si", "Si", "Si", "Si", "Si", "Si", "Si", "Si", "Mg", "Mg", "Mg", "Mg", "Mg", "Mg", "Mg", "Mg", "Mg", "Mg", "B", "B", "B", "B", "B", "B", "B", "B", "B", "B", "B", "B", "B", "B", "B", "B", "B", "B", "B", "B", "Mg", "Mg", "Mg", "Mg", "Mg", "Mg", "Mg", "Mg", "Mg", "Mg", "B", "B", "B", "B", "B", "B", "B", "B", "B", "B", "B", "B", "B", "B", "B", "B", "B", "B", "B", "B", "Mg", "Mg", "Mg", "Mg", "Mg", "Mg", "Mg", "Mg", "Mg", "Mg", "B", "B", "B", "B", "B", "B", "B", "B", "B", "B", "B", "B", "B", "B", "B", "B", "B", "B", "B", "B", "Mg", "Mg", "Mg", "Mg", "Mg", "Mg", "Mg", "Mg", "Mg", "Mg"], "cartesian_positions_angstrom": [[-8.079, 4.227, -15.508], [-11.156, 4.227, -15.508], [-1.925, 2.438, -15.5], [-5.002, 2.444, -15.494], [-14.234, 2.444, -15.494], [-11.154, 2.446, -15.48], [-8.082, 2.446, -15.48], [-4.997, 4.22, -15.481], [-14.237, 4.22, -15.482], [-9.617, 1.494, -15.48], [-1.924, 4.22, -15.465], [-3.46, 5.174, -15.467], [-0.39, 5.174, -15.467], [-12.692, 1.486, -15.464], [-6.542, 1.486, -15.464], [-6.537, 5.184, -15.459], [-9.617, 5.185, -15.466], [-12.698, 5.184, -15.459], [-3.462, 1.481, -15.449], [-0.386, 1.481, -15.449], [-6.546, 3.342, -13.945], [-12.688, 3.342, -13.945], [-0.385, 3.31, -13.917], [-9.618, 3.362, -13.925], [-3.464, 3.31, -13.917], [-11.143, 0.599, -13.71], [-8.093, 0.6, -13.709], [-4.994, 0.625, -13.684], [-14.241, 0.625, -13.683], [-1.925, 0.636, -13.696], [-1.92, 2.767, -11.614], [-11.497, 4.055, -11.6], [-7.73, 4.058, -11.601], [-5.701, 2.666, -11.563], [-13.525, 2.663, -11.562], [-15.349, 4.221, -11.532], [-3.875, 4.223, -11.531], [-9.612, 2.548, -11.508], [-11.549, 5.39, -9.644], [-7.677, 5.391, -9.644], [-1.92, 1.433, -9.646], [-5.781, 1.358, -9.615], [-13.445, 1.356, -9.614], [-0.011, 0.058, -9.585], [-3.83, 0.06, -9.584], [-9.613, 1.277, -9.571], [-13.461, 2.72, -7.696], [-5.767, 2.72, -7.696], [-9.614, 2.701, -7.693], [-11.538, 4.065, -7.7], [-7.689, 4.066, -7.701], [-1.921, 2.745, -7.696], [-3.845, 4.096, -7.692], [-15.382, 4.095, -7.692], [-13.461, 1.361, -5.771], [-9.614, 1.356, -5.765], [-5.768, 1.36, -5.771], [-1.922, 1.366, -5.777], [-11.537, -0.004, -5.777], [-7.692, -0.004, -5.777], [-3.845, 0.005, -5.765], [0.002, 0.005, -5.765], [-11.539, 4.08, -3.846], [-7.693, 4.08, -3.846], [-3.846, 4.08, -3.846], [0.0, 4.08, -3.846], [-9.616, 2.72, -3.846], [-5.77, 2.72, -3.846], [-1.923, 2.72, -3.846], [-13.462, 2.72, -3.846], [-9.616, 1.36, -1.923], [-5.77, 1.36, -1.923], [-1.923, 1.36, -1.923], [-13.462, 1.36, -1.923], [-7.693, 0.0, -1.923], [-3.846, 0.0, -1.923], [0.0, 0.0, -1.923], [-11.539, 0.0, -1.923], [-7.693, 4.08, 0.0], [-3.846, 4.08, 0.0], [0.0, 4.08, 0.0], [-11.539, 4.08, 0.0], [-5.77, 2.72, 0.0], [-1.923, 2.72, 0.0], [-13.462, 2.72, 0.0], [-9.616, 2.72, 0.0], [-5.77, 1.36, 1.923], [-1.923, 1.36, 1.923], [-13.462, 1.36, 1.923], [-9.616, 1.36, 1.923], [-3.846, 0.0, 1.923], [0.0, 0.0, 1.923], [-11.539, 0.0, 1.923], [-7.693, 0.0, 1.923], [-3.846, 4.08, 3.846], [0.0, 4.08, 3.846], [-11.539, 4.08, 3.846], [-7.693, 4.08, 3.846], [-1.923, 2.72, 3.846], [-13.462, 2.72, 3.846], [-9.616, 2.72, 3.846], [-5.77, 2.72, 3.846], [-1.925, 1.363, 5.77], [-13.465, 1.352, 5.757], [-9.616, 1.353, 5.758], [-5.77, 1.364, 5.771], [-0.002, 0.001, 5.764], [-11.54, -0.004, 5.77], [-7.693, 0.002, 5.763], [-3.848, 0.006, 5.757], [-11.54, 4.052, 7.68], [-15.387, 4.077, 7.681], [-3.848, 4.098, 7.679], [-7.694, 4.078, 7.681], [-9.616, 2.706, 7.677], [-13.465, 2.705, 7.676], [-5.772, 2.736, 7.688], [-1.923, 2.735, 7.687], [-3.85, 0.086, 9.549], [-13.451, 1.295, 9.559], [-9.633, 1.299, 9.562], [-7.681, 5.444, 9.593], [-0.016, 5.44, 9.595], [-11.541, 5.364, 9.624], [-1.911, 1.406, 9.623], [-5.786, 1.41, 9.626], [-3.847, 4.25, 11.478], [-9.588, 2.575, 11.504], [-13.495, 2.569, 11.502], [-7.765, 4.134, 11.533], [-15.318, 4.127, 11.536], [-1.968, 2.74, 11.574], [-5.732, 2.744, 11.579], [-11.545, 4.029, 11.584], [-11.559, 0.747, 13.652], [-14.627, 0.753, 13.642], [-8.488, 0.753, 13.642], [-2.34, 0.777, 13.67], [-5.391, 0.778, 13.673], [-13.098, 3.513, 13.874], [-10.018, 3.511, 13.877], [-3.866, 3.456, 13.888], [-6.936, 3.478, 13.909], [-0.794, 3.479, 13.909], [-10.021, 5.341, 15.405], [-13.096, 5.341, 15.405], [-6.946, 1.636, 15.416], [-0.783, 1.636, 15.416], [-3.865, 1.635, 15.417], [-6.942, 5.335, 15.422], [-0.789, 5.336, 15.42], [-10.022, 1.647, 15.422], [-13.093, 1.647, 15.422], [-11.559, 2.601, 15.422], [-3.866, 5.327, 15.436], [-5.401, 4.375, 15.437], [-8.487, 2.6, 15.439], [-2.329, 4.375, 15.437], [-14.63, 2.6, 15.437], [-8.482, 4.377, 15.451], [-14.634, 4.378, 15.451], [-11.558, 4.384, 15.456], [-5.404, 2.593, 15.465], [-2.327, 2.594, 15.464], [-14.635, 0.766, 17.191], [-13.097, 3.485, 17.201], [-2.324, 0.766, 17.197], [-0.786, 3.485, 17.206], [-5.407, 0.766, 17.197], [-3.865, 3.485, 17.21], [-8.482, 0.766, 17.191], [-6.945, 3.485, 17.207], [-11.558, 0.765, 17.19], [-10.019, 3.485, 17.202], [-13.094, 1.656, 18.919], [-11.558, 4.376, 18.921], [-0.783, 1.661, 18.926], [-14.631, 4.38, 18.924], [-3.865, 1.666, 18.931], [-2.324, 4.385, 18.931], [-6.947, 1.662, 18.926], [-5.406, 4.386, 18.931], [-10.022, 1.656, 18.92], [-8.486, 4.38, 18.925], [-13.099, 5.302, 18.926], [-11.558, 2.58, 18.928], [-0.791, 5.308, 18.924], [-14.638, 2.583, 18.927], [-3.865, 5.311, 18.924], [-2.329, 2.589, 18.926], [-6.939, 5.308, 18.924], [-5.402, 2.59, 18.926], [-10.017, 5.302, 18.926], [-8.478, 2.584, 18.927], [-14.636, 0.762, 20.675], [-13.098, 3.481, 20.676], [-2.326, 0.765, 20.677], [-0.787, 3.484, 20.678], [-5.404, 0.765, 20.678], [-3.865, 3.485, 20.68], [-8.48, 0.762, 20.675], [-6.943, 3.484, 20.679], [-11.558, 0.76, 20.674], [-10.019, 3.481, 20.676], [-13.094, 1.657, 22.429], [-11.558, 4.376, 22.431], [-0.785, 1.663, 22.428], [-14.632, 4.378, 22.431], [-3.865, 1.667, 22.427], [-2.324, 4.385, 22.428], [-6.945, 1.663, 22.428], [-5.406, 4.385, 22.429], [-10.022, 1.657, 22.429], [-8.484, 4.378, 22.431], [-13.099, 5.299, 22.424], [-11.558, 2.579, 22.423], [-0.792, 5.305, 22.43], [-14.64, 2.583, 22.428], [-3.865, 5.308, 22.433], [-2.329, 2.588, 22.434], [-6.938, 5.305, 22.43], [-5.401, 2.588, 22.435], [-10.017, 5.299, 22.424], [-8.476, 2.584, 22.428], [-14.638, 0.761, 24.151], [-13.1, 3.48, 24.159], [-2.326, 0.761, 24.156], [-0.788, 3.481, 24.166], [-5.404, 0.761, 24.156], [-3.865, 3.482, 24.166], [-8.479, 0.762, 24.151], [-6.942, 3.481, 24.166], [-11.558, 0.761, 24.148], [-10.016, 3.481, 24.159]]}}], "notes_on_the_results": {"notes": ["the chemical potentials given are in the middle of the range that the two crystals allow; the search could add or remove atoms at those, as if from a reservoir, and the interface energy includes what that gained; had the two crystals been their only source, with pure elements left over, the same cells would give about 1.0 J/m², or less if those elements reacted in turn"]}, "run_times": ["structure search with the learned potential PET-MAD, 7 runs (165 to 247 atoms): 630 to 1,412 s each on 16 vCPUs (AMD EPYC).", "r²SCAN relaxation in our DFT code (234 atoms): 489 s on 16 vCPUs (Intel Xeon).", "r²SCAN single point in our DFT code (234 atoms): 1,079 s on 16 vCPUs (Intel Xeon)."]}